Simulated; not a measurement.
{"material": "amorphous Al₀.₇Ta₀.₃O₁.₈ on SiGe₃", "family": "amorphous insulators on silicon, germanium and other cubic channels", "design": {"channel": "SiGe3", "host": "Al", "guest": "Ta", "share": 0.3, "nitrogen": 0}, "what": "one cell of amorphous Al₀.₇Ta₀.₃O₁.₈", "formula": "Al28Ta12O72", "method": "Quenched from the melt with the learned potential PET-MAD, which also gave the vibrations, and relaxed with its cell in r²SCAN (our DFT code). The gap with vibrations is from one snapshot, so its difference from the gap at rest is noisy. A gap is at Γ. It passes over one filled level for every 20 anions, and up to as many empty ones that are spread over fewer than ten atoms. The number of empty levels that are passed over is 4 in r²SCAN, 4 in HSE06, and in dielectric-dependent PBE0 4 at rest and 3 in the snapshot. So those four gaps may not all end on the same level. With 3 empty levels passed over in each, and the same filled ones, the gaps would be 4.39, 5.59, 7.04 and 6.62 eV. Our DFT code is version 0.2.0, and VASP is version 6.6.1, in our patched build r10. PET-MAD gives forces in two ways, as the gradient of its energy and by a quicker direct prediction, which needn't agree with it. This cell was quenched with the gradient, and the glasses in the method's own check against measurements with the direct forces. The optical permittivity is from r²SCAN in VASP.", "check_against_measurements": {"summary": "This method failed its check, against internal photoemission from one group on 12 channels and photoemission from seven groups on silicon. Between channels, a change in the insulator's conduction edge over the channel's valence edge was 0.68 eV off (root mean square), where 0.5 was allowed and predicting no change gives 0.70. A change of insulator was 0.69 eV off for electrons, against 0.64, and 0.87 for holes, against 0.92. Without silica, both were about twice as far off as predicting no change. Against internal photoemission, the conduction edges of insulators other than silica lay 0.5 eV too low on silicon, on average, and 0.5 eV too high on germanium. Barriers for holes were 0.7 eV too high on average, and Al₂O₃'s and HfO₂'s on silicon 0.9 to 2.3 eV too high. Nine of the alloy channels weren't compared, SiGe among them. The channel's gap, which the barrier for electrons subtracts, is unchecked, as are the density, the permittivity and the bonds.", "properties": {}}, "caveats": ["By our own rule, a cell is partly crystallised if its cations' strongest Bragg peak is over half a perfect crystal's. Glassy ones have 0.15 to 0.4 of it, and some lie between.", "The hybrid's gaps of these glasses can miss those of real films by about 2 eV either way. Silica's is 9.9 eV against a measured 8.9 (Afanas'ev and Stesmans, 2000)."], "quench_ps": 13.8, "partly_crystallised": false, "density_g_cm3": 4.805, "optical_permittivity_zz": 3.159, "gap_ev": {"r2scan": 4.548, "hse06": 5.716, "dielectric_dependent_pbe0": 7.146, "dielectric_dependent_pbe0_with_vibrations": 6.621}, "cations": {"Al": {"anions_around": 4.393, "median_bond_angstrom": 1.8}, "Ta": {"anions_around": 5.833, "median_bond_angstrom": 1.989}}, "largest_force_left_ev_angstrom": 0.052, "structure_from_learned_potential": {"lattice_angstrom": [[11.262, 0.0, 0.0], [0.0, 11.262, 0.0], [0.0, 0.0, 11.262]], "sites_fractional": [["O", 0.4558, 0.4413, 0.4354], ["Al", 0.864, 0.9641, 0.9966], ["Al", 0.6687, 0.214, 0.252], ["Al", 0.1608, 0.3354, 0.3026], ["Al", 0.9497, 0.1558, 0.2077], ["O", 0.4365, 0.4439, 0.1951], ["O", 0.5502, 0.0689, 0.681], ["O", 0.2601, 0.1377, 0.037], ["Al", 0.7927, 0.2863, 0.8531], ["O", 0.3499, 0.8359, 0.0582], ["O", 0.372, 0.6595, 0.4463], ["Ta", 0.9562, 0.0567, 0.7089], ["Al", 0.5341, 0.3355, 0.8569], ["O", 0.0337, 0.3634, 0.3976], ["O", 0.8714, 0.367, 0.9598], ["O", 0.2398, 0.4558, 0.3872], ["O", 0.2684, 0.6444, 0.2095], ["O", 0.934, 0.7486, 0.2877], ["O", 0.7864, 0.8938, 0.3936], ["Al", 0.2651, 0.8004, 0.1908], ["Ta", 0.3635, 0.5501, 0.3045], ["Ta", 0.8152, 0.7918, 0.7641], ["Al", 0.7838, 0.7296, 0.3762], ["Al", 0.4221, 0.7512, 0.9443], ["O", 0.5577, 0.8719, 0.2358], ["O", 0.2502, 0.7472, 0.6501], ["Ta", 0.7762, 0.4856, 0.6174], ["O", 0.1141, 0.5235, 0.9384], ["O", 0.6629, 0.3383, 0.1504], ["Al", 0.616, 0.0929, 0.9959], ["O", 0.642, 0.7317, 0.4491], ["Al", 0.1964, 0.992, 0.746], ["O", 0.9019, 0.8138, 0.0404], ["O", 0.3459, 0.1728, 0.7924], ["O", 0.3381, 0.848, 0.3221], ["O", 0.5045, 0.9937, 0.4093], ["Ta", 0.546, 0.1117, 0.5207], ["O", 0.3309, 0.5178, 0.6259], ["Ta", 0.8478, 0.0349, 0.4418], ["O", 0.7138, 0.9808, 0.9789], ["Al", 0.9715, 0.5058, 0.4426], ["O", 0.8757, 0.9589, 0.5928], ["Al", 0.5877, 0.7363, 0.1712], ["Al", 0.6152, 0.7347, 0.605], ["O", 0.9756, 0.017, 0.329], ["O", 0.967, 0.154, 0.5526], ["O", 0.5207, 0.6145, 0.6481], ["O", 0.4727, 0.8136, 0.5669], ["Al", 0.2482, 0.145, 0.1934], ["Al", 0.3357, 0.9976, 0.0231], ["O", 0.6846, 0.8503, 0.6873], ["O", 0.8608, 0.1703, 0.7796], ["O", 0.132, 0.8719, 0.194], ["O", 0.1221, 0.5648, 0.6924], ["O", 0.5528, 0.2186, 0.3604], ["Al", 0.0327, 0.2938, 0.5435], ["O", 0.1818, 0.3298, 0.5906], ["O", 0.5545, 0.6954, 0.0234], ["O", 0.9833, 0.5595, 0.1198], ["O", 0.7311, 0.7109, 0.2238], ["O", 0.2724, 0.3754, 0.8108], ["O", 0.3037, 0.2492, 0.3016], ["O", 0.7077, 0.1234, 0.5073], ["O", 0.1252, 0.2898, 0.9564], ["O", 0.6474, 0.4277, 0.5442], ["O", 0.1624, 0.4057, 0.1642], ["O", 0.7562, 0.6892, 0.8791], ["Al", 0.4953, 0.4679, 0.5901], ["Al", 0.33, 0.2861, 0.6804], ["Al", 0.2796, 0.2472, 0.9233], ["O", 0.0789, 0.8299, 0.4592], ["O", 0.104, 0.1172, 0.7541], ["O", 0.0823, 0.9059, 0.6882], ["O", 0.4995, 0.662, 0.2744], ["O", 0.4739, 0.0433, 0.9513], ["O", 0.3235, 0.9869, 0.6566], ["Al", 0.4197, 0.2982, 0.3929], ["Ta", 0.8826, 0.6857, 0.1372], ["Al", 0.0383, 0.8711, 0.3131], ["Ta", 0.2235, 0.5344, 0.8179], ["O", 0.9474, 0.7246, 0.687], ["O", 0.745, 0.6433, 0.6532], ["O", 0.5833, 0.4626, 0.9478], ["O", 0.9252, 0.0755, 0.0792], ["O", 0.8081, 0.1617, 0.3006], ["O", 0.3405, 0.6356, 0.8802], ["O", 0.2754, 0.9621, 0.8769], ["O", 0.9241, 0.3249, 0.1662], ["O", 0.0892, 0.5954, 0.4868], ["O", 0.3599, 0.0328, 0.1883], ["Al", 0.5021, 0.0148, 0.2439], ["Al", 0.3813, 0.6796, 0.6055], ["Al", 0.6641, 0.5963, 0.9618], ["Ta", 0.4321, 0.9924, 0.7808], ["O", 0.43, 0.3068, 0.9782], ["O", 0.894, 0.9329, 0.8336], ["O", 0.7499, 0.4045, 0.7591], ["O", 0.9303, 0.4158, 0.5782], ["O", 0.7626, 0.553, 0.0766], ["O", 0.6487, 0.2296, 0.9056], ["Al", 0.198, 0.489, 0.5457], ["Al", 0.5201, 0.3889, 0.0803], ["O", 0.4818, 0.3587, 0.7113], ["O", 0.5948, 0.1109, 0.157], ["Al", 0.8017, 0.3986, 0.097], ["Ta", 0.093, 0.7492, 0.6007], ["Ta", 0.4749, 0.7986, 0.3947], ["Ta", 0.0499, 0.4008, 0.0462], ["O", 0.8387, 0.583, 0.4342], ["O", 0.1048, 0.1889, 0.2406], ["O", 0.4094, 0.2243, 0.5383], ["O", 0.4724, 0.8372, 0.8241]]}, "structure_after_r2scan": {"lattice_angstrom": [[11.474, 0.081, 0.015], [0.081, 11.023, 0.131], [0.015, 0.131, 11.147]], "sites_fractional": [["O", 0.4655, 0.443, 0.4287], ["Al", 0.86, 0.9646, 0.9962], ["Al", 0.6694, 0.2156, 0.2489], ["Al", 0.1605, 0.3316, 0.2989], ["Al", 0.9496, 0.1557, 0.2072], ["O", 0.4354, 0.4385, 0.1952], ["O", 0.5449, 0.0711, 0.6819], ["O", 0.2605, 0.1406, 0.0358], ["Al", 0.7943, 0.2901, 0.8552], ["O", 0.3531, 0.836, 0.0637], ["O", 0.3668, 0.6588, 0.448], ["Ta", 0.9553, 0.0557, 0.7141], ["Al", 0.5404, 0.3399, 0.8565], ["O", 0.0386, 0.3628, 0.3972], ["O", 0.8739, 0.3728, 0.958], ["O", 0.2494, 0.4449, 0.3853], ["O", 0.2653, 0.6455, 0.2111], ["O", 0.9316, 0.7518, 0.2944], ["O", 0.7818, 0.895, 0.403], ["Al", 0.2638, 0.8045, 0.1939], ["Ta", 0.3661, 0.5515, 0.3033], ["Ta", 0.8118, 0.7977, 0.7474], ["Al", 0.7776, 0.7318, 0.3802], ["Al", 0.4241, 0.7494, 0.95], ["O", 0.5554, 0.879, 0.2411], ["O", 0.2523, 0.7185, 0.6824], ["Ta", 0.7777, 0.4869, 0.6098], ["O", 0.1159, 0.5343, 0.9292], ["O", 0.6666, 0.3448, 0.1495], ["Al", 0.6156, 0.0904, 0.9928], ["O", 0.6347, 0.7314, 0.4489], ["Al", 0.1941, 0.9821, 0.7513], ["O", 0.9075, 0.8153, 0.0418], ["O", 0.3413, 0.1758, 0.7894], ["O", 0.3344, 0.8527, 0.325], ["O", 0.5012, 0.994, 0.4165], ["Ta", 0.5442, 0.1173, 0.5208], ["O", 0.3314, 0.5006, 0.6196], ["Ta", 0.8446, 0.0371, 0.4462], ["O", 0.7121, 0.9745, 0.9805], ["Al", 0.9733, 0.5062, 0.4408], ["O", 0.8742, 0.9518, 0.6017], ["Al", 0.5896, 0.7435, 0.1737], ["Al", 0.607, 0.7336, 0.6065], ["O", 0.9699, 0.0157, 0.3329], ["O", 0.9641, 0.1501, 0.5526], ["O", 0.5186, 0.6057, 0.6482], ["O", 0.4642, 0.8099, 0.5711], ["Al", 0.2457, 0.1403, 0.1934], ["Al", 0.3417, 0.0005, 0.0249], ["O", 0.6758, 0.8549, 0.6806], ["O", 0.8647, 0.1744, 0.7821], ["O", 0.1326, 0.8785, 0.1998], ["O", 0.1166, 0.5546, 0.6821], ["O", 0.5449, 0.2141, 0.3488], ["Al", 0.0342, 0.2902, 0.5455], ["O", 0.1793, 0.3227, 0.5927], ["O", 0.5596, 0.7011, 0.0258], ["O", 0.9839, 0.561, 0.1219], ["O", 0.7305, 0.7155, 0.2268], ["O", 0.279, 0.3864, 0.8132], ["O", 0.2994, 0.2421, 0.3007], ["O", 0.7042, 0.127, 0.5076], ["O", 0.1266, 0.2944, 0.9472], ["O", 0.6538, 0.4222, 0.5388], ["O", 0.1599, 0.4044, 0.1579], ["O", 0.7576, 0.6989, 0.8724], ["Al", 0.5035, 0.4597, 0.5839], ["Al", 0.3317, 0.2979, 0.6789], ["Al", 0.2826, 0.2533, 0.9214], ["O", 0.0861, 0.8268, 0.4663], ["O", 0.1013, 0.1091, 0.7562], ["O", 0.0851, 0.8883, 0.7012], ["O", 0.4964, 0.6653, 0.2722], ["O", 0.4753, 0.0436, 0.9495], ["O", 0.3163, 0.9818, 0.6572], ["Al", 0.414, 0.3027, 0.383], ["Ta", 0.8829, 0.688, 0.1424], ["Al", 0.0392, 0.8691, 0.3195], ["Ta", 0.2285, 0.5488, 0.8106], ["O", 0.941, 0.7161, 0.6698], ["O", 0.7396, 0.6462, 0.649], ["O", 0.5879, 0.4689, 0.946], ["O", 0.9186, 0.0781, 0.0776], ["O", 0.8064, 0.1633, 0.3016], ["O", 0.3461, 0.6285, 0.8959], ["O", 0.2769, 0.9613, 0.8817], ["O", 0.9267, 0.3244, 0.1658], ["O", 0.0935, 0.592, 0.4756], ["O", 0.3654, 0.0359, 0.1882], ["Al", 0.5035, 0.0279, 0.2494], ["Al", 0.3799, 0.6712, 0.6077], ["Al", 0.6687, 0.6043, 0.96], ["Ta", 0.4259, 0.9933, 0.779], ["O", 0.4366, 0.3087, 0.9761], ["O", 0.8907, 0.9311, 0.8339], ["O", 0.7506, 0.4082, 0.7567], ["O", 0.9308, 0.4128, 0.5771], ["O", 0.7663, 0.559, 0.0762], ["O", 0.6538, 0.2305, 0.9059], ["Al", 0.1973, 0.4815, 0.5407], ["Al", 0.5232, 0.3917, 0.0787], ["O", 0.4891, 0.3538, 0.71], ["O", 0.5987, 0.1134, 0.1529], ["Al", 0.8059, 0.4017, 0.0978], ["Ta", 0.0935, 0.7366, 0.6085], ["Ta", 0.4699, 0.8021, 0.3959], ["Ta", 0.0508, 0.4051, 0.0375], ["O", 0.8386, 0.5823, 0.437], ["O", 0.1036, 0.1835, 0.2392], ["O", 0.4098, 0.2324, 0.5348], ["O", 0.4706, 0.8347, 0.8242]]}, "run_times": ["r²SCAN and HSE06 on the channel's crystal in our DFT code (8 atoms): 227 s on 16 vCPUs (AMD EPYC).", "melt and quench of the insulator on the channel with PET-MAD, 10 runs (244 atoms): 523 to 1,383 s each on 16 vCPUs (Intel Xeon).", "r²SCAN relaxation of the stack in our DFT code, 10 runs (244 atoms): 176 to 555 s each on 16 vCPUs (AMD EPYC, Intel Xeon).", "melt, quench and vibrations of the glass with PET-MAD, on its energy's gradient, 6 runs (112 atoms): 3,404 to 3,529 s each on 4 vCPUs (AMD EPYC).", "r²SCAN relaxation of the glass in our DFT code, 6 runs (112 atoms): 133 to 341 s each on 16 vCPUs (AMD EPYC, Intel Xeon).", "levels of the glass in our DFT code, once with HSE06 and twice with dielectric-dependent PBE0, 6 runs (112 atoms): 190 to 817 s each on 16 vCPUs (AMD EPYC, Intel Xeon)."]}